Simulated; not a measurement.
{"formula": "IrGe2", "space_group": "Pnnm", "property": "relaxed structure and formation energy", "method": {"name": "r²SCAN", "program": "our DFT code", "known_error": "On alloys and other crystals with few anions or none in our tests, it missed measured formation enthalpies by 0.05 eV per atom and volumes by 1.5% on average. Its competing phases and elements may have used one too. Put on one zero, their energies agreed within 0.13 meV per atom in nine of ten, but about one magnetic run in fifty ended in another state."}, "notes": ["A learned potential took the relaxation's first steps, and DFT finished it. No distortion of lower symmetry was looked for, except any that an order of spins or orbitals brings, so the crystal may be unstable against one.", "The values with spin–orbit coupling rest on a further run, with no atom moved. All the others leave it out. In our tests on six compounds, our DFT code and VASP differed by 0.01 eV per atom on average in the coupling's effect on the formation energy.", "The hull is built from a list of measured and predicted phases of these elements, in the same method. Most of those were relaxed by a learned potential and then loosely by DFT, which in a few left the potential's cell as it was.", "In our tests the cohesive energies of 22 transition metals missed by 0.4 eV per atom on average, and a compound carries its elements' errors in proportion.", "The states at the Fermi level are averaged over about 0.1 eV.", "The formation energy is relative to fcc Ir and diamond Ge."], "structure": {"cell": {"a": 5.866, "b": 6.041, "c": 2.902}, "sites": [["Ir", "2a", 0, 0, 0], ["Ge", "4g", 0.1779, 0.3785, 0]], "relaxed_in": "r²SCAN", "before_relaxation": {"source": "a calculated one from the Alexandria database", "space_group": "Pnnm", "cell": {"a": 5.944, "b": 6.088, "c": 2.919}, "sites": [["Ir", "2a", 0, 0, 0], ["Ge", "4g", 0.1781, 0.3764, 0]]}}, "values": {"formation_energy_eV_per_atom": -0.229, "energy_above_hull_meV_per_atom": 37, "cohesive_energy_eV_per_atom": 5.19, "band_gap_eV": 0.0, "states_at_fermi_level_per_eV_per_atom": 0.38, "unenhanced_sommerfeld_coefficient_mJ_per_K2_per_mol_of_atoms": 0.89, "density_g_per_cm3": 10.9, "volume_Å3_per_atom": 17.14, "magnetic_order": "none", "formation_energy_with_spin_orbit_eV_per_atom": -0.216, "band_gap_with_spin_orbit_eV": 0.0, "states_at_fermi_level_with_spin_orbit_per_eV_per_atom": 0.38, "dimensions_of_bonding": 3, "is_polar": false, "nearest_neighbours_Å": {"Ir–Ge": 2.49}, "neighbours": {"Ir": "6 Ge (4 at 2.49 and 2 at 2.51 Å) and 2 Ir at 2.90 Å", "Ge": "3 Ir (2 at 2.49 and 1 at 2.51 Å) and 3 Ge (1 at 2.55 and 2 at 2.90 Å)"}, "lowest_mixture_of_other_formulas": [{"formula": "Ir4Ge5", "space_group": "P-4c2", "share_of_atoms": 0.75, "formation_energy_eV_per_atom": -0.355, "structure_is_from": "the Materials Project"}, {"formula": "Ge", "share_of_atoms": 0.25}], "energy_above_that_mixture_meV_per_atom": 37}, "notes_on_the_results": {"notes": ["Another structure of this formula, one built by analogy in space group Cmce, lies 5 meV per atom above the crystal, which counts as a tie, and its volume is about 4% smaller.", "No lower state came from starting with parallel spins."]}, "run_times": {"relaxation_and_ground_state": ["The learned potential PET-MAD, first guess at the structure, which DFT may not use (6 atoms): 14 s on 4 vCPUs (AMD EPYC).", "Our DFT code, r²SCAN single point, 5 runs (6 atoms): from 10 s (300 k-points, light settings) to 17 s (882 k-points) on 4 vCPUs (AMD EPYC), summing to 67 s.", "Our DFT code, r²SCAN relaxation (6 atoms, 400 k-points, 7 steps): 25 s on 4 vCPUs (AMD EPYC).", "Our DFT code, r²SCAN single point with band energies (6 atoms, 440 k-points, bands at 348 k-points): 8 s on 16 vCPUs (AMD EPYC).", "Our DFT code, r²SCAN single point with density of states (6 atoms, 250 k-points, 2,000-point k-mesh for the density of states): 16 s on 4 vCPUs (AMD EPYC).", "Our DFT code, r²SCAN+SOC single point with density of states (6 atoms, 250 k-points, 2,000-point k-mesh for the density of states): 26 s on 16 vCPUs (AMD EPYC).", "Together these used 17 vCPU-minutes."]}}